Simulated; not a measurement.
{"formula": "SrIrO4", "space_group": "C2/c", "property": "shifts of the vibrations at Γ with pressure", "method": {"name": "harmonic modes at Γ, from force constants by displacements in r²SCAN, in cells with 2% less and more volume, with the shape and atoms relaxed, in the same magnetic order", "program": "The DFT code, with our own scripts for the modes and their slopes", "known_error": "We haven't tested a magnet's slopes against measurement, but in 14 insulators without moments, half of 62 measured slopes, all under 10 cm⁻¹ per GPa, were met within 0.4."}, "notes": ["A Grüneisen parameter is −d ln ν/d ln V, and a slope is that times the frequency over the bulk modulus, both at zero pressure and 0 K.", "In our tests, two codes' Grüneisen parameters differed by up to 0.15 for lines above 170 cm⁻¹, and mostly by up to 0.4 for those from 90 to 150, and none under 90 was compared. For a line near 90 cm⁻¹ that pressure softens fast, they were −5.9 and −4.4.", "Polar modes are taken at their transverse frequencies.", "The cell's angles change too, so the axes' changes needn't add up to the volume's.", "Wavevectors q are in the reciprocal axes of the conventional cell.", "The values leave out spin–orbit coupling.", "The remaining notes are on the crystal's structure and ground state.", "The magnetic orders were compared without spin–orbit coupling, which is strong on Ir, and can change which is lowest.", "r²SCAN can choose the wrong magnetic order, or give one to a crystal that really has none."], "caution": "Some of these results are doubtful; see the notes after them.", "structure": {"cell": {"a": 5.438, "b": 13.1, "c": 5.071, "beta": 91.57}, "sites": [["Sr", "4e", 0, 0.1659, 0.25], ["Ir", "4e", 0, 0.4326, 0.25], ["O", "8f", 0.1864, 0.4551, 0.5762], ["O", "8f", 0.2239, 0.3346, 0.1533]], "relaxed_in": "r²SCAN", "starting_structure": "a calculated one from the Alexandria database"}, "values": {"highest_mode_slope_cm-1_per_GPa": 1.9, "highest_mode_gruneisen_parameter": 0.17, "least_gruneisen_parameter_of_modes_from_50_cm-1": -1.0, "modes": [{"frequency_cm-1": 58, "symmetry": "Bg", "allowed_in": "Raman", "gruneisen_parameter": 0.3, "slope_cm-1_per_GPa": 0.2, "kinetic_energy_and_motion": "Ir 38%, O 33%, Sr 29%"}, {"frequency_cm-1": 82, "symmetry": "Bu", "allowed_in": "infrared", "gruneisen_parameter": -1.0, "slope_cm-1_per_GPa": -1.2, "kinetic_energy_and_motion": "Sr 61%, O 19%, Ir 19%"}, {"frequency_cm-1": 109, "symmetry": "Bu", "allowed_in": "infrared", "gruneisen_parameter": -0.1, "slope_cm-1_per_GPa": -0.2, "kinetic_energy_and_motion": "Sr 62%, O 26%"}, {"frequency_cm-1": 112, "symmetry": "Bg", "allowed_in": "Raman", "gruneisen_parameter": 0.2, "slope_cm-1_per_GPa": 0.3, "kinetic_energy_and_motion": "Sr 72%, Ir 17%"}, {"frequency_cm-1": 124, "symmetry": "Bg", "allowed_in": "Raman", "gruneisen_parameter": 1.7, "slope_cm-1_per_GPa": 3.1, "kinetic_energy_and_motion": "Sr 90%"}, {"frequency_cm-1": 130, "symmetry": "Ag", "allowed_in": "Raman", "gruneisen_parameter": 2.2, "slope_cm-1_per_GPa": 4.3, "kinetic_energy_and_motion": "Sr 88%"}, {"frequency_cm-1": 149, "symmetry": "Au", "allowed_in": "infrared", "gruneisen_parameter": 3.0, "slope_cm-1_per_GPa": 6.5, "kinetic_energy_and_motion": "Sr 73%, Ir 19%"}, {"frequency_cm-1": 192, "symmetry": "Ag", "allowed_in": "Raman", "gruneisen_parameter": 1.0, "slope_cm-1_per_GPa": 2.8, "kinetic_energy_and_motion": "Ir 48%, O 45%"}, {"frequency_cm-1": 204, "symmetry": "Au", "allowed_in": "infrared", "gruneisen_parameter": 0.35, "slope_cm-1_per_GPa": 1.0, "kinetic_energy_and_motion": "O 99%"}, {"frequency_cm-1": 211, "symmetry": "Bg", "allowed_in": "Raman", "gruneisen_parameter": 0.87, "slope_cm-1_per_GPa": 2.7, "kinetic_energy_and_motion": "O 81%, Ir 17%"}, {"frequency_cm-1": 216, "symmetry": "Bg", "allowed_in": "Raman", "gruneisen_parameter": 0.27, "slope_cm-1_per_GPa": 0.8, "kinetic_energy_and_motion": "O 49%, Ir 48%"}, {"frequency_cm-1": 219, "symmetry": "Bu", "allowed_in": "infrared", "gruneisen_parameter": 1.73, "slope_cm-1_per_GPa": 5.6, "kinetic_energy_and_motion": "O 72%, Sr 22%"}, {"frequency_cm-1": 228, "symmetry": "Bu", "allowed_in": "infrared", "gruneisen_parameter": 0.07, "slope_cm-1_per_GPa": 0.2, "kinetic_energy_and_motion": "O 82%"}, {"frequency_cm-1": 243, "symmetry": "Ag", "allowed_in": "Raman", "gruneisen_parameter": 0.91, "slope_cm-1_per_GPa": 3.3, "kinetic_energy_and_motion": "O 64%, Ir 32%"}, {"frequency_cm-1": 290, "symmetry": "Bg", "allowed_in": "Raman", "gruneisen_parameter": 0.41, "slope_cm-1_per_GPa": 1.7, "kinetic_energy_and_motion": "O 68%, Ir 30%"}, {"frequency_cm-1": 310, "symmetry": "Bu", "allowed_in": "infrared", "gruneisen_parameter": 0.11, "slope_cm-1_per_GPa": 0.5, "kinetic_energy_and_motion": "O 88%"}, {"frequency_cm-1": 312, "symmetry": "Ag", "allowed_in": "Raman", "gruneisen_parameter": 0.38, "slope_cm-1_per_GPa": 1.8, "kinetic_energy_and_motion": "O 99%"}, {"frequency_cm-1": 315, "symmetry": "Bg", "allowed_in": "Raman", "gruneisen_parameter": 0.42, "slope_cm-1_per_GPa": 1.9, "kinetic_energy_and_motion": "O 67%, Ir 31%"}, {"frequency_cm-1": 346, "symmetry": "Au", "allowed_in": "infrared", "gruneisen_parameter": 0.23, "slope_cm-1_per_GPa": 1.2, "kinetic_energy_and_motion": "O 93%"}, {"frequency_cm-1": 379, "symmetry": "Au", "allowed_in": "infrared", "gruneisen_parameter": 0.61, "slope_cm-1_per_GPa": 3.4, "kinetic_energy_and_motion": "O 94%"}, {"frequency_cm-1": 387, "symmetry": "Ag", "allowed_in": "Raman", "gruneisen_parameter": 0.76, "slope_cm-1_per_GPa": 4.3, "kinetic_energy_and_motion": "O 96%"}, {"frequency_cm-1": 486, "symmetry": "Bu", "allowed_in": "infrared", "gruneisen_parameter": 1.05, "slope_cm-1_per_GPa": 7.5, "kinetic_energy_and_motion": "O 96%; stretches Ir–O"}, {"frequency_cm-1": 529, "symmetry": "Bg", "allowed_in": "Raman", "gruneisen_parameter": 0.87, "slope_cm-1_per_GPa": 6.7, "kinetic_energy_and_motion": "O 99%; stretches Ir–O"}, {"frequency_cm-1": 529, "symmetry": "Au", "allowed_in": "infrared", "gruneisen_parameter": 1.14, "slope_cm-1_per_GPa": 8.9, "kinetic_energy_and_motion": "O 97%; stretches Ir–O"}, {"frequency_cm-1": 549, "symmetry": "Bu", "allowed_in": "infrared", "gruneisen_parameter": 0.62, "slope_cm-1_per_GPa": 5.0, "kinetic_energy_and_motion": "O 90%; stretches Ir–O"}, {"frequency_cm-1": 566, "symmetry": "Ag", "allowed_in": "Raman", "gruneisen_parameter": 0.8, "slope_cm-1_per_GPa": 6.7, "kinetic_energy_and_motion": "O 99%; stretches Ir–O"}, {"frequency_cm-1": 608, "symmetry": "Bg", "allowed_in": "Raman", "gruneisen_parameter": 0.72, "slope_cm-1_per_GPa": 6.4, "kinetic_energy_and_motion": "O 97%; stretches Ir–O"}, {"frequency_cm-1": 629, "symmetry": "Ag", "allowed_in": "Raman", "gruneisen_parameter": 0.72, "slope_cm-1_per_GPa": 6.7, "kinetic_energy_and_motion": "O 99%; stretches Ir–O"}, {"frequency_cm-1": 644, "symmetry": "Au", "allowed_in": "infrared", "gruneisen_parameter": 0.72, "slope_cm-1_per_GPa": 6.8, "kinetic_energy_and_motion": "O 94%; stretches Ir–O"}, {"frequency_cm-1": 676, "symmetry": "Bu", "allowed_in": "infrared", "gruneisen_parameter": 0.26, "slope_cm-1_per_GPa": 2.5, "kinetic_energy_and_motion": "O 90%; stretches Ir–O"}, {"frequency_cm-1": 698, "symmetry": "Bg", "allowed_in": "Raman", "gruneisen_parameter": 0.11, "slope_cm-1_per_GPa": 1.2, "kinetic_energy_and_motion": "O 93%; stretches Ir–O"}, {"frequency_cm-1": 721, "symmetry": "Au", "allowed_in": "infrared", "gruneisen_parameter": 0.2, "slope_cm-1_per_GPa": 2.1, "kinetic_energy_and_motion": "O 96%; stretches Ir–O"}, {"frequency_cm-1": 779, "symmetry": "Ag", "allowed_in": "Raman", "gruneisen_parameter": 0.17, "slope_cm-1_per_GPa": 1.9, "kinetic_energy_and_motion": "O 96%; stretches Ir–O"}], "bulk_modulus_GPa": 68, "percent_change_of_axes_for_1_percent_of_volume": {"a": 0.46, "b": 0.03, "c": 0.49}}, "ground_state": {"method": "r²SCAN", "program": "dft", "energy_above_hull_meV_per_atom": 22, "magnetic_order": "antiferromagnetic"}, "notes_on_the_results": {"notes": ["Its harmonic spectrum, by frozen waves, has a mode of 26i cm⁻¹ at q = (1/2, 1/2, 1/2), so the crystal may distort at 0 K, and all of this is for the undistorted structure.", "The remaining notes are on the crystal's structure and ground state.", "Another structure of this formula, one built by analogy with a form of SrUO₄, in space group Pbcm, lies 9 meV per atom below the crystal.", "Without a U, the gap in r²SCAN of a compound with moments on an open d shell can be several times too narrow."]}, "run_times": {"this_property": ["r²SCAN relaxation in a fixed cell, 7 runs (12 atoms, 200 k-points, spin-polarised): from 16 s (1 step) to 39 s (5 steps) on 16 vCPUs, summing to 3.4 min.", "r²SCAN finite-difference Γ-point phonons with their ground state, 4 runs (12 atoms, spin-polarised): from 6.4 min (200 k-points) to 28 min (864 k-points) on 16 vCPUs (AMD EPYC), summing to 87 min.", "Together these used 24 vCPU-hours."]}}